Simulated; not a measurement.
{"formula": "MnPt4", "space_group": "I4/m", "property": "orbital make-up of the electronic states", "method": {"name": "r²SCAN, with Löwdin's projections of the states", "program": "our DFT code", "known_error": "In our tests on 61 crystals, our DFT code and VASP agreed within 0.05 eV on a centre and 1 point on a share nine times in ten, but another choice of orbitals often changes a share by 10 to 60% of itself, and typically moves a centre by 0.1 eV, or by 0.3 for an early metal's d and 0.7 for a metal's p."}, "notes": ["Our DFT code projects the states on free atoms' orbitals, made orthogonal by Löwdin's method, and our own script averages over energy, so counts and shares are approximate.", "A shell's centre is the mean energy of the middle 80% of its filled states, over all its element's atoms, and its marks are the means around their 10% and 90% points. Its count includes its share of the bonds, so a formally empty shell has one too.", "Energies are from the Fermi level, and states are counted down to −12 eV. A shell may have gaps between its marks, so its centre is a mean and needn't be a level. Weight in a distant band can pull a mark far out, and the centre too.", "Densities of states are of both spins, and are converged to about 5%, except beside narrow peaks and in dips. Those at the Fermi level are averaged over about 0.1 eV, so beside a steep edge they take in its tail.", "The rest of the states lies in shells that aren't named, such as most elements' outer s, or in no orbital, as between the atoms. Most metals' empty p shells aren't projected on, so their neighbours' counts and shares take in part of that weight.", "These states are calculated without spin–orbit coupling, which would split Pt 5d.", "The remaining notes are on the crystal's structure and ground state.", "r²SCAN can give a metal moments that are too large, or that the real one lacks, and can choose the wrong order."], "structure": {"cell": {"a": 6.203, "c": 3.928}, "sites": [["Mn", "2a", 0, 0, 0], ["Pt", "8h", 0.1995, 0.3953, 0]], "relaxed_in": "r²SCAN", "starting_structure": "a calculated one from the Alexandria database"}, "values": {"filled_shells": {"Mn 3d": {"electrons_per_atom": 5.5, "centre_eV": -3.01, "lower_mark_eV": -5.3, "upper_mark_eV": -1.1}, "Pt 5d": {"electrons_per_atom": 9.0, "centre_eV": -3.43, "lower_mark_eV": -6.0, "upper_mark_eV": -0.8}}, "states_at_the_fermi_level_per_eV_per_atom": 1.09, "mean_states_per_eV_per_atom_in_ranges_from_the_fermi_level": {"−1.5 to 0 eV": 1.11, "−0.3 to 0 eV": 1.04, "0 to 0.3 eV": 0.82, "0 to 1.5 eV": 0.5}, "shares_at_the_fermi_level_percent": {"Pt 5d": 88, "Mn 3d": 4, "the rest": 7}, "states_at_the_fermi_level_per_eV_per_atom_of_its_element": {"Mn 3d": 0.23, "Pt 5d": 1.2}}, "ground_state": {"method": "r²SCAN", "program": "our DFT code", "energy_above_hull_meV_per_atom": 68, "magnetic_order": "antiferromagnetic"}, "notes_on_the_results": {"notes": ["Within 1.5 eV of the Fermi level the density of states, per eV and atom and averaged over about 0.1 eV, is highest (1.42) at the lower end of that range. Within 1.5 eV of the Fermi level it is lowest (0.31) at +1.20 eV."]}, "run_times": {"this_property": ["Our DFT code, r²SCAN single point with density of states (10 atoms, 400 k-points, 2,592-point k-mesh for the density of states, spin-polarised): 63 s on 16 vCPUs (AMD EPYC)."]}}